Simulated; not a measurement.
{"material": "amorphous SiO₂/largely crystalline HfO₂ with an oxide layer of 75% Sr and 25% Ca", "family": "dipole layers between amorphous silica and largely crystalline hafnia", "design": {"dopant": "Sr", "codopant": "Ca", "share": 25}, "added_cations_1e14_per_cm2": {"Ca": 1.81, "Sr": 5.44}, "method": "Learned potentials made this structure. NEP89 quenched the two films, and PET-MAD relaxed them, and then, with every mass set to 25 u, melted the middle of the stack at 5000 K, held it at 3200 K for 4.5 ps, cooled it to 1400 K in 9 ps and then to 100 K, and relaxed it. r²SCAN at 500 eV (PAW, Γ point, dipole correction) then relaxed it for up to 12 steps, towards 0.12 eV/Å. Atoms tagged 0 stayed where the potentials put them, and those tagged 2 moved as one body. The undoped stacks' and crystalline oxides' values were calculated beforehand in the DFT code, with the same PAW files. A threshold shift is the vacuum step of a blank, which is the same stack with a layer of HfO₂, less this stack's.", "check_against_measurements": "This method missed its check: for six elements, differences between mean shifts were 0.32 V off, where 0.25 was allowed and predicting no change gives 0.44. That supports a large change's direction, and not its size. The other quantities are unchecked. No measured shift was compared for Ca. Measured with Sr alone, in other stacks: the most negative of five caps of unknown dose (Kirsch et al., Applied Physics Letters, 2008), whose shifts were 0.25 to 0.6 V in size (Sivasubramani et al., VLSI Symposium 2007).", "limits": "There is no silicon channel, gate metal or fixed charge, and the layer was put at the interface by hand. The potentials have no explicit long-range electrostatics. PET-MAD's energies favour large dipoles more than r²SCAN's do, so it probably exaggerates differences between layers. The slab's free faces can set its gap. The melt's height is fixed by an assumed volume for each oxide, which the added thickness mostly repeats.", "note": "This is one small glass. Its step scatters from glass to glass by 0.6 to 1.2 V, depending on the layer, so only the mean of many is a prediction. A state's shares are as the DFT code divides it among the atoms, and another division would give other shares.", "zero_of_the_shifts": "The blank only adds HfO₂ to HfO₂, which should shift nothing, yet its vacuum step lies 0.26 ± 0.05 V from that of the stack with no layer, for an unknown cause. So the zero of these shifts is unsure by about that much, and those from the blank were mostly more negative than the measured ones.", "threshold_shift_of_all_cells_V": {"mean": -1.085, "standard_error": 0.088, "cells": 127, "mean_from_the_stack_with_no_layer": -0.816}, "r2SCAN": {"vacuum_step_hafnia_less_silica_eV": 0.84, "slab_gap_eV": 3.205, "highest_filled_state_shares": {"O": 0.93, "Si": 0.0, "Hf": 0.04, "Sr": 0.03, "Ca": 0.0}, "lowest_empty_state_shares": {"O": 0.7, "Si": 0.25, "Hf": 0.0, "Sr": 0.04, "Ca": 0.01}, "threshold_shift_V": -1.387, "largest_force_left_eV_per_angstrom": 0.321, "dopants": {"Ca": {"effective_coordination_number": 4.33, "oxygen_bond_angstrom": 2.292, "share_of_its_oxygens_on_Si": 0.67, "share_of_its_oxygens_on_Hf": 0.44}, "Sr": {"effective_coordination_number": 5.02, "oxygen_bond_angstrom": 2.494, "share_of_its_oxygens_on_Si": 0.48, "share_of_its_oxygens_on_Hf": 0.65}}, "Si_O_Si_bridges": 43, "oxygens_on_one_Si": 11, "O_O_bonds": 0}, "structure_from_the_learned_potentials": {"cell_angstrom": [10.5, 10.5, 29.0], "elements": "O O Si Si O O O O O Si O O O Si Si Si O O Si O Si O O Si O Si O Si O O O O O O O Si Si O Si O Si Si Si O O O Si Si O Si O O O O Si O O Si O O O O O O Si O O O O O Si O Hf O O O O Hf Hf Hf O O O O O Hf O Hf O Hf O O O O Hf Hf O O Hf O O O Hf Hf Hf O O O O Hf O O Hf O O Hf Hf O O O O O O O O Hf O Hf O O O O Hf O O O Hf Hf O Hf O O Hf O Sr Sr Ca Sr O Sr O O O O Ca Sr O Sr O O", "tags": "0101110001010011111010110011101101100000001000010100000110111011010100112212122211112121211122221212111212221122211211221221111211121221222112121111111111111111", "positions_angstrom": [[4.548, 9.423, 6.241], [9.828, 3.434, 9.339], [1.286, 8.733, 8.85], [0.54, 2.428, 9.766], [7.34, 9.968, 14.611], [3.996, 2.568, 10.967], [8.358, 1.677, 8.411], [8.595, 7.397, 7.704], [8.01, 4.345, 7.516], [4.916, 5.486, 9.91], [7.079, 8.586, 5.751], [0.215, 1.307, 10.916], [4.397, 6.359, 8.628], [4.321, 5.8, 7.131], [2.538, 3.721, 14.579], [4.762, 1.645, 14.684], [8.756, 8.632, 9.955], [1.23, 6.906, 15.007], [7.722, 5.948, 11.252], [0.946, 1.65, 8.393], [9.322, 7.314, 9.144], [2.76, 8.645, 8.162], [5.937, 1.438, 9.67], [6.923, 0.17, 13.26], [8.089, 6.135, 5.525], [7.242, 4.876, 6.172], [7.044, 9.614, 11.94], [4.713, 2.517, 9.487], [1.656, 10.301, 12.703], [6.336, 0.711, 5.269], [5.24, 0.581, 13.306], [3.673, 5.166, 10.921], [6.229, 2.314, 7.308], [3.58, 7.857, 14.013], [5.607, 2.985, 14.331], [0.662, 1.818, 6.782], [0.393, 9.435, 6.175], [3.767, 2.085, 8.243], [6.037, 2.273, 5.711], [2.039, 2.406, 6.206], [8.977, 3.139, 7.98], [6.831, 1.205, 8.309], [0.607, 10.316, 11.514], [0.237, 0.528, 5.876], [6.647, 10.227, 7.688], [4.456, 2.57, 5.57], [3.451, 2.866, 6.826], [8.401, 8.791, 11.546], [1.895, 8.942, 5.734], [2.87, 3.783, 11.338], [9.952, 2.892, 6.697], [6.951, 3.549, 5.199], [3.434, 4.455, 7.108], [9.718, 8.455, 5.582], [8.378, 7.651, 6.117], [5.394, 3.999, 9.382], [1.688, 3.44, 10.293], [3.227, 8.516, 6.588], [9.755, 9.551, 12.092], [2.407, 3.811, 12.83], [3.184, 2.159, 14.502], [3.613, 6.975, 6.261], [8.394, 4.002, 15.882], [6.158, 6.197, 10.659], [6.135, 9.835, 6.191], [8.135, 7.287, 12.122], [0.512, 7.299, 9.027], [7.734, 4.612, 12.106], [0.296, 9.447, 7.788], [5.799, 5.492, 6.565], [2.841, 6.771, 14.986], [1.386, 9.491, 10.28], [1.551, 0.148, 22.271], [5.386, 8.902, 21.792], [1.282, 7.098, 20.103], [0.182, 0.152, 23.744], [2.09, 0.214, 16.512], [9.388, 1.898, 23.371], [1.55, 7.148, 22.27], [9.388, 8.897, 23.374], [1.801, 1.918, 18.413], [7.015, 2.118, 18.013], [9.162, 7.21, 19.919], [9.145, 5.622, 17.936], [5.431, 7.151, 23.75], [7.716, 7.232, 17.989], [8.243, 0.148, 23.799], [5.477, 5.197, 19.654], [2.663, 1.898, 21.987], [10.32, 5.537, 19.672], [1.379, 3.775, 20.125], [2.638, 3.525, 16.494], [0.183, 7.151, 23.744], [8.242, 3.649, 23.798], [4.135, 8.897, 23.375], [6.799, 7.148, 22.276], [6.594, 5.119, 18.015], [0.136, 5.404, 21.787], [2.55, 10.423, 18.469], [7.911, 1.899, 21.988], [4.396, 0.468, 19.091], [3.41, 7.119, 16.492], [8.25, 3.714, 17.858], [1.55, 3.648, 22.27], [5.462, 9.119, 19.631], [8.242, 7.148, 23.801], [5.431, 0.15, 23.748], [7.912, 5.399, 21.987], [5.021, 0.747, 15.943], [5.794, 1.888, 19.555], [7.913, 8.898, 21.988], [5.431, 3.65, 23.75], [4.135, 5.398, 23.376], [3.652, 5.698, 18.997], [9.156, 8.594, 17.73], [4.136, 1.897, 23.377], [1.078, 1.943, 16.328], [3.637, 8.614, 18.968], [0.136, 8.903, 21.787], [5.385, 5.403, 21.793], [1.207, 5.458, 18.01], [0.182, 3.65, 23.742], [2.99, 3.649, 23.798], [6.295, 7.133, 19.935], [1.379, 0.074, 20.126], [0.034, 1.956, 19.6], [6.669, 3.654, 20.24], [6.8, 0.147, 22.276], [6.674, 0.146, 20.219], [9.341, 3.666, 19.69], [9.998, 2.458, 17.563], [2.991, 0.148, 23.799], [2.408, 7.157, 18.308], [0.136, 1.903, 21.785], [2.664, 8.899, 21.984], [9.458, 0.301, 19.323], [9.387, 5.398, 23.372], [6.799, 3.649, 22.276], [5.384, 1.904, 21.792], [2.613, 3.897, 18.478], [1.217, 8.81, 18.083], [2.99, 7.148, 23.797], [10.226, 8.919, 19.506], [2.663, 5.399, 21.986], [8.203, 0.22, 16.952], [0.771, 9.378, 14.911], [10.364, 5.424, 16.044], [5.389, 8.847, 15.773], [3.334, 5.2, 14.677], [9.253, 2.817, 13.901], [7.676, 1.493, 12.769], [4.394, 3.334, 19.157], [8.756, 6.029, 9.963], [7.092, 7.061, 16.157], [6.199, 2.971, 12.2], [6.038, 5.003, 15.624], [6.454, 8.952, 17.968], [3.775, 9.371, 12.233], [0.897, 3.59, 14.853], [10.203, 0.995, 15.266]]}, "structure_after_r2SCAN": {"cell_angstrom": [10.5, 10.5, 29.0], "elements": "O O Si Si O O O O O Si O O O Si Si Si O O Si O Si O O Si O Si O Si O O O O O O O Si Si O Si O Si Si Si O O O Si Si O Si O O O O Si O O Si O O O O O O Si O O O O O Si O Hf O O O O Hf Hf Hf O O O O O Hf O Hf O Hf O O O O Hf Hf O O Hf O O O Hf Hf Hf O O O O Hf O O Hf O O Hf Hf O O O O O O O O Hf O Hf O O O O Hf O O O Hf Hf O Hf O O Hf O Sr Sr Ca Sr O Sr O O O O Ca Sr O Sr O O", "tags": "0101110001010011111010110011101101100000001000010100000110111011010100112212122211112121211122221212111212221122211211221221111211121221222112121111111111111111", "positions_angstrom": [[4.548, 9.423, 6.241], [9.83, 3.452, 9.327], [1.286, 8.733, 8.85], [0.578, 2.477, 9.74], [7.919, 10.509, 14.476], [4.01, 2.582, 10.916], [8.358, 1.677, 8.411], [8.595, 7.397, 7.704], [8.01, 4.345, 7.516], [4.993, 5.5, 9.875], [7.079, 8.586, 5.751], [0.325, 1.401, 10.924], [4.397, 6.359, 8.628], [4.321, 5.8, 7.131], [3.058, 4.113, 14.309], [5.229, 1.984, 14.782], [8.811, 8.729, 9.906], [1.977, 7.375, 14.673], [7.746, 6.135, 11.299], [0.946, 1.65, 8.393], [9.337, 7.37, 9.151], [2.76, 8.645, 8.162], [5.922, 1.407, 9.648], [7.362, 0.613, 13.133], [8.089, 6.135, 5.525], [7.242, 4.876, 6.172], [7.275, 9.97, 11.878], [4.752, 2.534, 9.466], [1.83, 10.437, 12.634], [6.336, 0.711, 5.269], [5.707, 0.97, 13.399], [3.753, 5.184, 10.849], [6.229, 2.314, 7.308], [4.371, 8.178, 13.577], [6.302, 3.179, 14.624], [0.662, 1.818, 6.782], [0.393, 9.435, 6.175], [3.767, 2.085, 8.243], [6.037, 2.273, 5.711], [2.039, 2.406, 6.206], [8.977, 3.139, 7.98], [6.831, 1.205, 8.309], [0.746, 10.396, 11.497], [0.237, 0.528, 5.876], [6.647, 10.227, 7.688], [4.456, 2.57, 5.57], [3.451, 2.866, 6.826], [8.508, 8.985, 11.502], [1.895, 8.942, 5.734], [2.905, 3.833, 11.204], [9.952, 2.892, 6.697], [6.951, 3.549, 5.199], [3.434, 4.455, 7.108], [9.718, 8.455, 5.582], [8.378, 7.651, 6.117], [5.455, 4.005, 9.332], [1.747, 3.526, 10.12], [3.227, 8.516, 6.588], [9.907, 9.618, 12.044], [2.384, 3.918, 12.655], [3.86, 2.627, 14.055], [3.613, 6.975, 6.261], [9.116, 4.469, 15.618], [6.227, 6.223, 10.597], [6.135, 9.835, 6.191], [8.091, 7.526, 12.091], [0.512, 7.299, 9.027], [7.771, 4.916, 12.307], [0.296, 9.447, 7.788], [5.799, 5.492, 6.565], [3.567, 7.111, 14.495], [1.406, 9.562, 10.218], [2.538, 0.662, 21.791], [6.373, 9.417, 21.311], [2.262, 7.638, 19.611], [1.17, 0.666, 23.263], [2.533, 0.706, 15.973], [10.375, 2.412, 22.891], [2.538, 7.662, 21.789], [10.375, 9.411, 22.893], [2.59, 2.431, 17.896], [7.703, 2.626, 17.572], [10.132, 7.751, 19.478], [9.955, 6.076, 17.617], [6.418, 7.665, 23.27], [8.654, 7.761, 17.613], [9.23, 0.662, 23.319], [6.321, 5.722, 19.21], [3.65, 2.412, 21.507], [11.25, 6.027, 19.239], [2.317, 4.267, 19.659], [3.432, 3.988, 16.009], [1.171, 7.665, 23.264], [9.23, 4.163, 23.318], [5.123, 9.411, 22.894], [7.787, 7.663, 21.796], [7.389, 5.684, 17.564], [1.123, 5.918, 21.306], [3.495, 10.95, 17.776], [8.898, 2.413, 21.507], [5.18, 0.935, 18.87], [4.3, 7.242, 15.97], [8.97, 4.205, 17.642], [2.538, 4.163, 21.79], [6.323, 9.643, 19.18], [9.23, 7.662, 23.32], [6.419, 0.664, 23.268], [8.899, 5.914, 21.506], [5.144, 1.02, 16.043], [6.565, 2.381, 19.161], [8.901, 9.412, 21.507], [6.419, 4.164, 23.27], [5.122, 5.912, 22.896], [4.495, 6.208, 18.594], [10.148, 9.073, 17.223], [5.123, 2.411, 22.896], [1.533, 2.4, 15.963], [4.699, 9.13, 18.014], [1.124, 9.417, 21.307], [6.372, 5.917, 21.312], [2.05, 5.945, 17.54], [1.17, 4.164, 23.262], [3.978, 4.163, 23.318], [7.204, 7.645, 19.481], [2.384, 0.527, 19.576], [0.938, 2.413, 19.203], [7.607, 4.176, 19.71], [7.788, 0.662, 21.796], [7.576, 0.657, 19.72], [10.275, 4.171, 19.341], [10.599, 2.815, 17.302], [3.978, 0.662, 23.318], [3.325, 7.622, 17.779], [1.123, 2.417, 21.305], [3.652, 9.413, 21.503], [10.377, 0.727, 19.02], [10.374, 5.912, 22.892], [7.786, 4.163, 21.796], [6.372, 2.418, 21.312], [3.464, 4.386, 17.991], [2.179, 9.287, 17.562], [3.977, 7.662, 23.317], [11.258, 9.417, 19.081], [3.65, 5.913, 21.505], [8.942, 0.743, 16.775], [0.982, 9.637, 15.026], [10.968, 5.957, 15.656], [6.118, 9.143, 15.55], [3.852, 5.539, 13.975], [9.695, 3.21, 13.616], [7.98, 1.928, 12.464], [5.226, 3.856, 18.737], [8.803, 6.118, 10.032], [8.115, 7.552, 15.751], [6.241, 3.27, 12.395], [6.95, 5.511, 15.193], [7.422, 9.471, 17.579], [4.107, 10.006, 12.216], [1.413, 4.073, 14.744], [10.629, 1.467, 14.963]]}, "run_times": ["melt and quench of 2 cells with the learned potential PET-MAD, 64 runs (160 atoms): 2,532 to 5,174 s each on 4 vCPUs (AMD EPYC, Intel Xeon).", "r²SCAN relaxation, 127 runs (160 atoms): 103 to 1,049 s each on 16 vCPUs (AMD EPYC, Intel Xeon).", "HSE06 single point, 4 runs (160 atoms): 415 to 643 s each on 16 vCPUs (AMD EPYC)."]}